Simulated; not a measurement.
{"material": "amorphous SiO₂/largely crystalline HfO₂ with an oxide layer of 50% B and 50% Sc", "family": "dipole layers between amorphous silica and largely crystalline hafnia", "design": {"dopant": "B", "codopant": "Sc", "share": 50}, "added_cations_1e14_per_cm2": {"B": 3.63, "Sc": 3.63}, "method": "Learned potentials made this structure. NEP89 quenched the two films, and PET-MAD relaxed them, and then, with every mass set to 25 u, melted the middle of the stack at 5000 K, held it at 3200 K for 4.5 ps, cooled it to 1400 K in 9 ps and then to 100 K, and relaxed it. r²SCAN at 500 eV (PAW, Γ point, dipole correction) then relaxed it for up to 12 steps, towards 0.12 eV/Å. Atoms tagged 0 stayed where the potentials put them, and those tagged 2 moved as one body. The undoped stacks' and crystalline oxides' values were calculated beforehand in the DFT code, with the same PAW files. A threshold shift is the vacuum step of a blank, which is the same stack with a layer of HfO₂, less this stack's.", "check_against_measurements": "This method missed its check: for six elements, differences between mean shifts were 0.32 V off, where 0.25 was allowed and predicting no change gives 0.44. That supports a large change's direction, and not its size. The other quantities are unchecked. No measured shift was compared for B. Measured with Sc alone, in other stacks: −0.05 V for a whole film of its oxide, with fixed charge taken out (Adachi et al., ECS Transactions 11(4), 157, 2007).", "limits": "There is no silicon channel, gate metal or fixed charge, and the layer was put at the interface by hand. The potentials have no explicit long-range electrostatics. PET-MAD's energies favour large dipoles more than r²SCAN's do, so it probably exaggerates differences between layers. The slab's free faces can set its gap. The melt's height is fixed by an assumed volume for each oxide, which the added thickness mostly repeats.", "note": "This is one small glass. Its step scatters from glass to glass by 0.6 to 1.2 V, depending on the layer, so only the mean of many is a prediction. A state's shares are as the DFT code divides it among the atoms, and another division would give other shares.", "zero_of_the_shifts": "The blank only adds HfO₂ to HfO₂, which should shift nothing, yet its vacuum step lies 0.26 ± 0.05 V from that of the stack with no layer, for an unknown cause. So the zero of these shifts is unsure by about that much, and those from the blank were mostly more negative than the measured ones. This layer's mean shift is negative from the blank and positive from the stack with no layer, so the calculation doesn't show which way it moves a threshold.", "threshold_shift_of_all_cells_V": {"mean": -0.208, "standard_error": 0.075, "cells": 126, "mean_from_the_stack_with_no_layer": 0.061}, "r2SCAN": {"vacuum_step_hafnia_less_silica_eV": -1.165, "slab_gap_eV": 3.595, "highest_filled_state_shares": {"O": 0.96, "Si": 0.0, "Hf": 0.04, "Sc": 0.0, "B": 0.0}, "lowest_empty_state_shares": {"O": 0.26, "Si": 0.01, "Hf": 0.08, "Sc": 0.65, "B": 0.01}, "threshold_shift_V": -0.427, "largest_force_left_eV_per_angstrom": 0.093, "dopants": {"B": {"effective_coordination_number": 2.95, "oxygen_bond_angstrom": 1.368, "share_of_its_oxygens_on_Si": 0.17, "share_of_its_oxygens_on_Hf": 0.83}, "Sc": {"effective_coordination_number": 4.72, "oxygen_bond_angstrom": 2.056, "share_of_its_oxygens_on_Si": 0.4, "share_of_its_oxygens_on_Hf": 0.67}}, "Si_O_Si_bridges": 42, "oxygens_on_one_Si": 12, "O_O_bonds": 0}, "structure_from_the_learned_potentials": {"cell_angstrom": [10.5, 10.5, 29.0], "elements": "O O O Si O Si O Si O O O Si Si O Si O Si O O Si O O O Si Si O O O Si Si O Si O Si O Si O Si O Si O O Si O Si O O O O Si O O O O O O O O O O Si O Si O Si O O O O O Si O O O O O Hf O Hf Hf Hf Hf O O O O Hf O O Hf O O Hf O O Hf O O Hf O O O Hf O O O O Hf O Hf Hf O O O Hf O Hf O Hf O Hf O O Hf O O O O O O O O O O Hf Hf O Hf O Hf O O Hf O O Sc O Sc B B O O B O O O Sc B O Sc O O O O", "tags": "00010110010111000001011011011100011010101001101101001010110000110101000111112111221121212222221222112111212122122211121211122221211211212212211211111111111111111111", "positions_angstrom": [[5.747, 2.725, 7.782], [1.735, 3.892, 5.813], [0.318, 4.396, 7.96], [6.167, 3.183, 9.25], [6.294, 5.914, 7.642], [3.614, 4.397, 10.623], [3.488, 7.115, 13.668], [0.259, 4.372, 6.332], [9.318, 0.576, 5.552], [8.517, 5.167, 12.905], [5.131, 6.697, 5.546], [9.611, 8.578, 11.457], [0.962, 4.876, 9.366], [9.938, 2.084, 12.668], [8.843, 1.992, 6.212], [10.344, 5.91, 5.929], [7.461, 5.685, 8.744], [9.013, 8.357, 6.192], [1.593, 8.544, 7.916], [6.579, 7.788, 10.864], [6.5, 4.325, 5.591], [5.544, 8.744, 10.04], [9.909, 9.955, 12.269], [5.953, 2.95, 6.193], [1.421, 8.034, 9.429], [4.926, 4.976, 13.455], [3.918, 0.04, 8.778], [0.14, 4.406, 10.67], [9.371, 6.45, 13.571], [4.17, 8.927, 9.168], [9.634, 3.344, 5.722], [9.035, 6.769, 6.394], [1.346, 0.962, 8.584], [3.826, 8.48, 14.522], [3.775, 1.381, 13.95], [6.416, 5.857, 6.013], [0.13, 8.645, 10.194], [2.049, 9.017, 6.433], [6.332, 1.847, 10.127], [10.226, 0.905, 8.615], [7.041, 6.458, 10.075], [4.352, 7.884, 7.885], [3.193, 3.701, 6.541], [1.15, 6.468, 9.374], [4.489, 6.35, 12.643], [0.735, 9.336, 5.576], [2.872, 8.457, 10.063], [5.808, 7.231, 12.214], [9.304, 1.963, 7.781], [6.367, 1.527, 11.71], [8.743, 6.346, 7.966], [9.842, 10.011, 7.888], [3.71, 9.63, 13.39], [4.4, 3.028, 5.628], [7.999, 8.54, 11.145], [3.531, 5.275, 7.022], [5.036, 4.104, 9.936], [2.471, 4.31, 9.511], [7.236, 1.981, 5.877], [2.794, 10.474, 6.54], [9.833, 9.723, 6.288], [7.792, 6.409, 5.438], [9.358, 0.885, 11.728], [7.766, 0.788, 11.972], [3.943, 6.858, 6.649], [9.751, 1.052, 10.163], [7.516, 4.09, 9.061], [10.008, 7.286, 12.335], [2.828, 7.73, 5.835], [3.059, 2.506, 7.664], [2.815, 0.906, 7.893], [5.169, 0.538, 12.184], [0.353, 3.042, 16.608], [1.374, 3.283, 13.982], [1.37, 6.1, 17.05], [3.849, 9.246, 18.02], [0.461, 5.628, 23.131], [3.699, 5.882, 11.308], [4.926, 4.762, 16.331], [2.054, 10.327, 17.068], [2.212, 8.293, 22.027], [7.46, 5.629, 23.131], [0.436, 4.745, 18.781], [8.35, 3.039, 14.792], [7.462, 6.881, 21.548], [5.845, 3.123, 19.923], [9.21, 8.292, 22.03], [4.494, 6.531, 17.002], [7.459, 4.157, 21.744], [5.708, 3.041, 22.034], [0.46, 9.408, 21.744], [9.209, 4.481, 23.559], [7.462, 0.377, 23.137], [7.458, 1.63, 21.556], [6.148, 0.102, 16.517], [0.461, 0.376, 23.138], [5.715, 9.73, 23.559], [2.211, 4.479, 23.561], [2.902, 7.465, 17.662], [4.672, 3.844, 18.166], [7.463, 9.41, 21.74], [5.535, 0.696, 19.317], [7.076, 1.719, 15.935], [8.522, 7.359, 14.538], [5.706, 1.673, 23.51], [9.115, 7.988, 19.748], [2.209, 6.921, 23.499], [0.42, 2.752, 18.747], [5.71, 6.924, 23.501], [3.959, 5.629, 23.13], [6.982, 4.202, 13.881], [3.957, 4.156, 21.741], [9.208, 9.728, 23.562], [9.212, 1.671, 23.51], [3.978, 2.062, 19.276], [2.183, 2.78, 19.806], [5.81, 9.556, 18.161], [2.208, 1.669, 23.512], [9.84, 9.422, 18.515], [5.708, 4.483, 23.556], [3.472, 3.274, 13.75], [6.528, 5.23, 18.915], [6.334, 2.903, 12.537], [2.208, 3.038, 22.036], [0.46, 6.88, 21.546], [3.961, 6.881, 21.546], [2.213, 9.727, 23.557], [1.298, 8.809, 18.143], [9.213, 6.922, 23.503], [0.428, 0.681, 18.282], [5.652, 3.046, 15.236], [0.46, 1.629, 21.554], [3.139, 1.361, 17.661], [5.899, 8.245, 19.868], [9.208, 3.041, 22.035], [7.334, 7.022, 19.428], [3.958, 1.63, 21.554], [5.713, 8.293, 22.027], [7.342, 2.526, 17.647], [3.963, 0.376, 23.137], [3.965, 9.409, 21.743], [9.206, 2.68, 19.788], [7.484, 1.642, 19.426], [0.46, 4.156, 21.744], [2.272, 6.313, 19.172], [1.157, 4.653, 15.647], [2.737, 8.694, 15.75], [10.236, 2.061, 14.862], [4.232, 0.359, 13.173], [5.743, 4.168, 19.011], [3.236, 3.371, 11.813], [5.342, 8.369, 15.031], [9.787, 10.249, 15.822], [0.108, 5.545, 14.15], [8.065, 10.396, 18.8], [9.517, 9.177, 16.595], [6.93, 7.492, 15.666], [1.316, 5.688, 18.43], [6.63, 5.498, 15.499], [10.434, 4.045, 12.518], [8.816, 0.6, 15.356], [0.592, 0.219, 15.572], [7.11, 7.932, 17.627], [3.172, 4.372, 15.506]]}, "structure_after_r2SCAN": {"cell_angstrom": [10.5, 10.5, 29.0], "elements": "O O O Si O Si O Si O O O Si Si O Si O Si O O Si O O O Si Si O O O Si Si O Si O Si O Si O Si O Si O O Si O Si O O O O Si O O O O O O O O O O Si O Si O Si O O O O O Si O O O O O Hf O Hf Hf Hf Hf O O O O Hf O O Hf O O Hf O O Hf O O Hf O O O Hf O O O O Hf O Hf Hf O O O Hf O Hf O Hf O Hf O O Hf O O O O O O O O O O Hf Hf O Hf O Hf O O Hf O O Sc O Sc B B O O B O O O Sc B O Sc O O O O", "tags": "00010110010111000001011011011100011010101001101101001010110000110101000111112111221121212222221222112111212122122211121211122221211211212212211211111111111111111111", "positions_angstrom": [[5.747, 2.725, 7.782], [1.735, 3.892, 5.813], [0.318, 4.396, 7.96], [6.188, 3.171, 9.245], [6.294, 5.914, 7.642], [3.656, 4.461, 10.61], [3.59, 7.193, 13.615], [0.259, 4.372, 6.332], [9.318, 0.576, 5.552], [8.69, 5.249, 12.859], [5.131, 6.697, 5.546], [9.678, 8.65, 11.422], [0.974, 4.905, 9.354], [10.165, 2.127, 12.638], [8.843, 1.992, 6.212], [10.344, 5.91, 5.929], [7.461, 5.685, 8.744], [9.013, 8.357, 6.192], [1.593, 8.544, 7.916], [6.649, 7.847, 10.823], [6.5, 4.325, 5.591], [5.595, 8.773, 9.992], [9.975, 10.001, 12.274], [5.953, 2.95, 6.193], [1.446, 8.057, 9.431], [5.057, 5.069, 13.414], [3.918, 0.04, 8.778], [0.154, 4.4, 10.641], [9.542, 6.532, 13.511], [4.195, 8.934, 9.157], [9.634, 3.344, 5.722], [9.035, 6.769, 6.394], [1.346, 0.962, 8.584], [3.957, 8.572, 14.433], [3.944, 1.449, 13.964], [6.416, 5.857, 6.013], [0.183, 8.751, 10.16], [2.049, 9.017, 6.433], [6.438, 1.849, 10.119], [10.226, 0.905, 8.615], [7.076, 6.486, 10.067], [4.352, 7.884, 7.885], [3.193, 3.701, 6.541], [1.11, 6.502, 9.391], [4.598, 6.426, 12.599], [0.735, 9.336, 5.576], [2.906, 8.452, 10.057], [5.907, 7.322, 12.192], [9.304, 1.963, 7.781], [6.478, 1.608, 11.714], [8.743, 6.346, 7.966], [9.842, 10.011, 7.888], [3.775, 9.718, 13.308], [4.4, 3.028, 5.628], [8.067, 8.606, 11.1], [3.531, 5.275, 7.022], [5.051, 4.076, 9.925], [2.502, 4.386, 9.505], [7.236, 1.981, 5.877], [2.794, 10.474, 6.54], [9.833, 9.723, 6.288], [7.792, 6.409, 5.438], [9.476, 0.952, 11.75], [7.894, 0.941, 12.07], [3.943, 6.858, 6.649], [9.771, 1.079, 10.163], [7.516, 4.09, 9.061], [10.134, 7.346, 12.244], [2.828, 7.73, 5.835], [3.059, 2.506, 7.664], [2.815, 0.906, 7.893], [5.298, 0.602, 12.176], [0.558, 3.158, 16.553], [1.561, 3.385, 13.989], [1.621, 6.28, 16.963], [4.104, 9.418, 17.914], [0.716, 5.817, 23.023], [3.822, 5.956, 11.256], [5.137, 4.916, 16.246], [2.32, 10.488, 17.006], [2.467, 8.482, 21.919], [7.715, 5.818, 23.023], [0.701, 4.882, 18.663], [8.539, 3.135, 14.676], [7.717, 7.07, 21.44], [6.118, 3.304, 19.825], [9.465, 8.481, 21.922], [4.738, 6.681, 16.936], [7.714, 4.346, 21.636], [5.963, 3.23, 21.926], [0.715, 9.597, 21.636], [9.464, 4.67, 23.451], [7.717, 0.566, 23.029], [7.713, 1.82, 21.448], [6.411, 0.191, 16.393], [0.716, 0.565, 23.03], [5.97, 9.919, 23.451], [2.466, 4.668, 23.453], [3.148, 7.624, 17.598], [4.935, 3.995, 18.067], [7.718, 9.599, 21.632], [5.8, 0.875, 19.203], [7.296, 1.835, 15.847], [8.716, 7.475, 14.467], [5.96, 1.862, 23.402], [9.359, 8.147, 19.652], [2.464, 7.11, 23.391], [0.674, 2.888, 18.689], [5.965, 7.113, 23.393], [4.214, 5.818, 23.022], [7.153, 4.3, 13.805], [4.212, 4.345, 21.633], [9.463, 9.917, 23.454], [9.467, 1.86, 23.402], [4.241, 2.245, 19.189], [2.449, 2.955, 19.712], [6.059, 9.72, 18.078], [2.463, 1.858, 23.404], [10.115, 9.566, 18.449], [5.963, 4.672, 23.448], [3.668, 3.354, 13.751], [6.785, 5.394, 18.781], [6.378, 3.015, 12.487], [2.463, 3.228, 21.928], [0.715, 7.07, 21.438], [4.216, 7.07, 21.438], [2.468, 9.916, 23.449], [1.584, 8.987, 18.122], [9.468, 7.111, 23.395], [0.699, 0.837, 18.208], [5.845, 3.167, 15.182], [0.715, 1.818, 21.446], [3.401, 1.528, 17.58], [6.16, 8.415, 19.766], [9.463, 3.23, 21.927], [7.588, 7.184, 19.322], [4.212, 1.819, 21.446], [5.968, 8.482, 21.919], [7.557, 2.671, 17.536], [4.218, 0.565, 23.029], [4.22, 9.598, 21.635], [9.449, 2.864, 19.687], [7.741, 1.813, 19.332], [0.715, 4.345, 21.636], [2.506, 6.47, 19.099], [1.352, 4.785, 15.618], [2.921, 8.802, 15.696], [10.47, 2.164, 14.833], [4.347, 0.434, 13.149], [6.014, 4.326, 18.896], [3.271, 3.485, 11.839], [5.488, 8.481, 14.897], [10.051, 10.365, 15.768], [0.287, 5.644, 14.097], [8.361, 10.586, 18.716], [9.809, 9.285, 16.537], [7.102, 7.647, 15.563], [1.564, 5.848, 18.338], [6.821, 5.641, 15.365], [10.632, 4.096, 12.505], [9.059, 0.717, 15.344], [0.845, 0.353, 15.497], [7.344, 8.089, 17.522], [3.368, 4.483, 15.478]]}, "run_times": ["melt and quench of 2 cells with the learned potential PET-MAD, 64 runs (164 atoms): 2,344 to 6,112 s each on 4 vCPUs (AMD EPYC, Intel Xeon).", "r²SCAN relaxation, 128 runs (164 atoms): 100 to 1,274 s each on 16 vCPUs (AMD EPYC, Intel Xeon).", "HSE06 single point, 4 runs (164 atoms): 484 to 896 s each on 16 vCPUs (AMD EPYC, Intel Xeon)."]}